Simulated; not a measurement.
{"formula": "LiRh", "space_group": "P-6m2", "property": "electric field gradients and quadrupole couplings", "method": {"name": "r²SCAN", "program": "dft", "known_error": "In our tests on 74 crystals, none a known magnet or with a U, 83 quadrupole couplings lay typically 10% from the measured ones, but small ones can be far off, and in four salts with nearly degenerate d orbitals Fe's Mössbauer splittings were mostly 1.6 to 3 times too large."}, "notes": ["The gradients are for atoms at rest. Vzz is the tensor's principal value of largest size. A coupling is the size of eQVzz/h, for the isotope's tabulated quadrupole moment Q (Stone, IAEA, INDC(NDS)-0833, 2021).", "The gradients are those of the magnetic state, whose order, uneven filling of the orbitals or slight distortion can give a site a gradient or an asymmetry that the structure's symmetry forbids. Where it makes a site's atoms differ, the largest is given. An NQR line leaves out the hyperfine field of that order, which would split it."], "caution": "Some of these results are doubtful; see the notes after them.", "structure": {"cell": {"a": 2.646, "c": 4.328}, "sites": [["Li", "1a", 0, 0, 0], ["Rh", "1d", "1/3", "2/3", 0.5]], "relaxed_in": "r²SCAN", "starting_structure": "a calculated one from the Materials Project"}, "values": {"sites": {"Li": {"Vzz_1e21_V_per_m2": -0.25, "asymmetry": 0.0, "Vzz_axis": "along c", "isotope": "7Li", "quadrupole_coupling_size_MHz": 0.244, "highest_NQR_line_MHz": 0.122}, "Rh": {"Vzz_1e21_V_per_m2": null}}}, "ground_state": {"method": "r²SCAN", "program": "dft", "energy_above_hull_meV_per_atom": 0, "magnetic_order": "antiferromagnetic", "kind_of_order_is_decided_in_this_method": false}, "notes_on_the_results": {"notes": ["In 10²¹ V/m², Vzz comes out as −0.35 (asymmetry 0.00) at Rh. That isn't given as a value, since it changes much with the k-points.", "The remaining notes are on the crystal's structure and ground state.", "The magnetic order is undecided, since the lowest states are too close to rank with confidence. DFT often gives a metal weak moments that the real one lacks, so this one's may not be real.", "The ground state leaves out spin–orbit coupling, which is strong on Rh, and can change or remove the moments, and with them the order and any gap."]}, "run_times": {"this_property": ["r²SCAN single point with electric field gradients, 2 runs (4 atoms, spin-polarised): 18 s (9,610 k-points) and 24 s (22,932 k-points) on 16 vCPUs (AMD EPYC)."]}}